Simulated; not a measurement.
{"formula": "CoO2", "space_group": "C2/m", "property": "one free layer's structure and bands, and the energy to peel it off the crystal", "method": {"name": "r²SCAN+U+rVV10 (U = 2.3 eV on Co), with HSE06 for the gap that is marked so", "program": "dft", "known_error": "Layers with moments or a Hubbard U are all but untested against measurement, and in our tests of r²SCAN+rVV10 on others its exfoliation energies lay within the wide scatter of measurements for three crystals and 35% under the one measurement for a fourth, the gaps of 11 monolayers were on average a fifth narrower than tunnelling spectra give on a substrate (which itself narrows them), and the ionisation energies of three dichalcogenides were within 0.15 eV of the usual values on a substrate, so that with the narrow gaps their affinities came out 0.4 to 0.6 eV too large, while wide-gap BN's ionisation energy was 1.5 eV too small. Those tests were all without HSE06."}, "notes": ["The gap is called direct or indirect in the zone of the layer's magnetic cell.", "X lies along the layer's a, and Y along its b.", "The layer's gap and levels depend on the Hubbard U, and on the program: in our tests on three such layers, two programs' gaps differed by 0.03 to 0.5 eV.", "The layer's values leave out spin–orbit coupling.", "The free layer keeps the order of spins that it has within the crystal, and no other was tried.", "The shortest contact between the crystal's layers is O–O.", "The layer was relaxed with about 14 Å of vacuum between its images, keeping its symmetry, and wasn't tested for distortions or unstable vibrations. Its cell is converged to about 0.3% by its stress, with any steps made between relaxations in fixed cells.", "The space group and the ground state are the bulk crystal's, as are the sizes of the errors in the later notes, though their warnings about the method hold for the layer too.", "The remaining notes are on the crystal's structure and ground state.", "In our tests on oxides, the gap in r²SCAN with a U missed measured ones by 0.5 eV on average, and was about as often too wide as too narrow.", "r²SCAN+U+rVV10 can choose the wrong magnetic order, or give one to a crystal that really has none."], "caution": "Some of these results are doubtful; see the notes after them.", "structure": {"free_layer": {"layer_group_in_its_standard_setting": "c2/m11", "cell": {"a": 2.779, "b": 4.886, "gamma": 90.0}, "columns": ["element", "x", "y", "height_Å", "moment_within_its_sphere_μB"], "atoms": [["Co", 0.0, 0.0, 0.0, 1.04], ["Co", 0.5, 0.5, 0.0, -1.04], ["O", 0.0, 0.3327, -0.933, -0.01], ["O", 0.5, 0.8327, -0.933, 0.01], ["O", 0.0, 0.6673, 0.933, -0.01], ["O", 0.5, 0.1673, 0.933, 0.01]], "relaxed_in": "r²SCAN+U+rVV10 (U = 2.3 eV on Co)"}, "bulk_crystal": {"cell": {"a": 4.895, "b": 2.783, "c": 5.425, "beta": 126.36}, "sites": [["Co", "2a", 0, 0, 0], ["O", "4i", 0.4726, 0, 0.2129]], "relaxed_in": "r²SCAN+U+rVV10 (U = 2.3 eV on Co)", "starting_structure": "a calculated one from the Materials Project"}}, "values": {"exfoliation_energy_meV_per_Å2": 22.4, "exfoliation_energy_meV_per_atom": 51, "layer_band_gap_eV": 1.55, "layer_gap_is_direct": false, "layer_least_direct_gap_eV": 1.85, "layer_valence_top_at": "a point 0.7 of the way from Γ to X", "layer_conduction_bottom_at": "S", "layer_band_gap_hse06_eV": 2.5, "layer_ionisation_energy_eV": 8.69, "layer_electron_affinity_eV": 7.14, "layer_magnetic_order": "antiferromagnetic", "layer_thickness_between_outermost_nuclei_Å": 1.87, "layer_strain_when_freed_percent": -0.2, "layer_spacing_in_the_crystal_Å": 4.37, "shortest_contact_between_layers_Å": 2.96}, "ground_state": {"method": "r²SCAN+U+rVV10", "program": "dft", "energy_above_hull_meV_per_atom": 200, "magnetic_order": "antiferromagnetic"}, "notes_on_the_results": {"notes": ["Where the edges lie is less sure than the gap, since other valleys may come close.", "In HSE06, by the DFT code, at the same positions and without spin–orbit coupling, the layer's gap is 2.50 eV. The crystal's gap in HSE06 is 2.16 eV.", "The cell given is the layer's magnetic one, with 2 times the area of its chemical cell.", "Its electrons with a Hubbard U keep the orbitals that they fill in the crystal.", "The remaining notes are on the crystal's structure and ground state.", "The crystal's relaxation moved far from the starting structure.", "The crystal's structure is within 0.1 Å of space group R-3m.", "Another structure of this formula, one from our own calculations in space group Pnnm, lies 85 meV per atom below the crystal.", "Another structure of this formula, in space group C2/m, lies 52 meV per atom below the crystal."]}, "run_times": {"this_property": ["r²SCAN+U+rVV10 single point, 7 runs (6 atoms, spin-polarised): from 19 s (280 k-points) to 68 s (40 k-points, cell with vacuum) on 4 vCPUs (AMD EPYC), summing to 3.8 min.", "r²SCAN+U+rVV10 relaxation in a fixed cell, 4 runs (6 atoms, 40 k-points, spin-polarised, cell with vacuum): from 30 s (3 steps) to 46 s (4 steps) on 16 vCPUs (AMD EPYC), summing to 2.6 min.", "r²SCAN+U+rVV10 single point with band energies (6 atoms, 40 k-points, bands at 81 k-points, spin-polarised, cell with vacuum): 26 s on 16 vCPUs (AMD EPYC).", "r²SCAN+U+rVV10 single point with band energies, 2 runs (6 atoms, 40 k-points, spin-polarised, cell with vacuum): 58 s (bands at 11 k-points) and 65 s (bands at 35 k-points) on 4 vCPUs (AMD EPYC).", "HSE06 single point with band energies, 2 runs (6 atoms, spin-polarised): 2.1 min (128 k-points, bands at 9 k-points) and 3.5 min (30 k-points, bands at 8 k-points) on 16 vCPUs (AMD EPYC).", "Together these used 2.7 vCPU-hours."]}}